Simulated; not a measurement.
{"formula": "VOF3", "space_group": "P2_12_12_1", "property": "Bader charges", "method": {"name": "r²SCAN+rVV10, with Bader's analysis of the density", "program": "our DFT code", "known_error": "In our tests on over 100 crystals, our DFT code's and VASP's mean charges of an element differed by 0.01 e in the median, and by about 0.3 e at most, in perchlorates, where our DFT code's match a calculation with all the electrons."}, "notes": ["Sites are numbered by element in the order of the structure's list, and are given only where an element's atoms differ by 0.05 e or more.", "A Bader charge is not an oxidation state: in a salt it's usually smaller, and in an alloy it also counts how the atoms share the space.", "Our own script averages the atoms' charges, and gives any maximum of the density on a bond between two like atoms of a non-metal or metalloid to those atoms.", "The remaining notes are on the crystal's structure and ground state.", "In our tests on thirteen oxides of pentavalent V, the gap in r²SCAN was from 13% narrower than the measured one to 30% wider, and more often wider."], "caution": "The crystal's structure or ground state is in some doubt; see the notes after the results.", "structure": {"cell": {"a": 5.52, "b": 4.733, "c": 8.937}, "sites": [["V", "4a", 0.1809, 0.1014, 0.1095], ["O", "4a", 0.1378, 0.7408, 0.4973], ["F", "4a", 0.0956, 0.3832, 0.2349], ["F", "4a", 0.1223, 1.0527, 0.7334], ["F", "4a", 0.1095, 0.7975, 0.011]], "relaxed_in": "r²SCAN+rVV10", "starting_structure": "a calculated one from the Materials Project"}, "values": {"mean_charges_e": {"V": 2.48, "O": -0.78, "F": -0.57}, "charges_of_unlike_sites_e": {"F1": -0.64, "F2": -0.52, "F3": -0.54}, "mean_basin_volumes_Å3": {"V": 6.3, "O": 13.2, "F": 12.9}}, "ground_state": {"method": "r²SCAN+rVV10", "program": "our DFT code", "energy_above_hull_meV_per_atom": 6, "magnetic_order": "none"}, "notes_on_the_results": {"notes": ["The remaining notes are on the crystal's structure and ground state.", "The crystal's relaxation moved far from the starting structure.", "The crystal's strongest bonds, judged by their lengths, formed chains before its relaxation, and now form a three-dimensional network.", "The crystal lies 6 meV per atom above another structure of this formula, one from our own calculations in space group P2_1/c."]}, "run_times": {"this_property": ["Our DFT code, r²SCAN+rVV10 single point with Bader charges (20 atoms, 180 k-points): 27 s on 16 vCPUs (AMD EPYC)."]}}